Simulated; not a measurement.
{"formula": "HfZrRh2Cu2In2", "space_group": "P-4m2", "property": "Bader charges", "method": {"name": "r²SCAN, with Bader's analysis of the density", "program": "our DFT code", "known_error": "In our tests on over 100 crystals, our DFT code's and VASP's mean charges of an element differed by 0.01 e in the median, and by about 0.3 e at most, in perchlorates, where our DFT code's match a calculation with all the electrons."}, "notes": ["Sites are numbered by element in the order of the structure's list, and are given only where an element's atoms differ by 0.05 e or more.", "A Bader charge is not an oxidation state: in a salt it's usually smaller, and in an alloy it also counts how the atoms share the space.", "Our own script averages the atoms' charges, and gives any maximum of the density on a bond between two like atoms of a non-metal or metalloid to those atoms.", "Electrons between the atoms, as in an electride, count as an atom's unless the density has a maximum there.", "The values leave out spin–orbit coupling."], "structure": {"cell": {"a": 4.547, "c": 6.439}, "sites": [["Hf", "1a", 0, 0, 0], ["Zr", "1c", 0.5, 0.5, 0.5], ["Rh", "2g", 0, 0.5, 0.2469], ["Cu", "2g", 0, 0.5, 0.7545], ["In", "1b", 0.5, 0.5, 0], ["In", "1d", 0, 0, 0.5]], "relaxed_in": "r²SCAN", "starting_structure": "a calculated one from the Open Quantum Materials Database"}, "values": {"mean_charges_e": {"Hf": 1.63, "Zr": 1.59, "Rh": -1.36, "Cu": -0.45, "In": 0.2}, "charges_of_unlike_sites_e": {"In1": 0.23, "In2": 0.17}, "mean_basin_volumes_Å3": {"Hf": 13.6, "Zr": 13.7, "Rh": 20.7, "Cu": 14.8, "In": 17.3}}, "ground_state": {"method": "r²SCAN", "program": "our DFT code", "energy_above_hull_meV_per_atom": 67, "magnetic_order": "none"}, "run_times": {"this_property": ["Our DFT code, r²SCAN single point with Bader charges (8 atoms, 640 k-points): 37 s on 4 vCPUs (AMD EPYC)."]}}